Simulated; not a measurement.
{"formula": "WS2", "space_group": "P6_3/mmc", "property": "a dopant's or impurity's charge states, levels and formation energy", "of": {"defect": "interstitial F"}, "series": ["Guests between the atoms in WS2 (P6_3/mmc)", "F between the atoms in different crystals"], "results": {"r²SCAN+rVV10": {"method": {"name": "r²SCAN+rVV10 supercell at one k-point, searched from several starting structures in PBEsol, corrected for its size, and set against HSE06's band edges, with the energies of the states that are stable or nearly so from a larger supercell of 114 atoms at four k-points", "program": "VASP 6.6.1 for the supercells and the alignment of the band edges, and our DFT code for the host's permittivities, gap in HSE06 and competing phases, with our own scripts for the search, the relaxations and the size correction", "known_error": "As it's run here, against 10 measured levels of interstitials (all in Si or Ge), this method was 0.08 eV off on average, or 7% of the gap (18% at worst), where guessing mid-gap is 27% off. Any that it didn't find in the gap (2) count as at its edge. That passed our mark. The tests of the method as it's run here weren't blind: the calculation, and our rules for which values count, were refined after results on those cases had been seen, though nothing was fitted to them. Formation energies were checked only for 8 interstitial 3d metals in Si, and were 0.43 eV (16%) from measured ones on average, and mostly too low.", "formation_energies": "They are VASP's, all raised by 0.05 eV, which is our DFT code's difference from it on single points at a charge of −1, each with its own elements. That is because VASP's PAW files here are lighter."}, "values": {"host_band_gap_in_HSE06_eV": 1.58, "stable_charges": [0, -1], "transition_levels": [{"charges": "0/-1", "rests_on": "a hydrogen-like model with r²SCAN's band mass", "above_valence_band_eV": 0.09, "below_conduction_band_eV": 1.49, "kind": "shallow acceptor"}], "formation_energy_with_fermi_level_at_valence_band_top_eV": {"+1": 2.73, "0": 2.62, "-1": 2.71}, "formation_energy_with_fermi_level_in_mid_gap_eV": 1.92, "growth_for_these_energies": {"favours_the_defect": "most", "chemical_potentials_from_elements_at_0_K_eV": {"F": -2.94}, "in_equilibrium_with": ["elemental S", "solid WF₆ from the Materials Project"]}}, "bader_charges": {"method": "Bader's partition of r²SCAN+rVV10's density in our DFT code, on VASP's structures and spins, in units of e. They are usually much smaller than formal charges.", "by_the_cell's_charge": {"−1": {"guest": -0.72, "nearest_neighbours": [{"element": "S", "count": 6, "mean_charge": -0.64, "in_the_perfect_crystal": -0.73}]}}}, "second_code": {"method": "Our DFT code repeated the stable states in r²SCAN+rVV10 as single points on VASP's structures and spins, with its own PAW files and its own energies of the elements. It then searched each for a lower electronic state, with the spin free and the atoms held. The structures, the band edges, any change in a larger supercell and any hydrogen-like estimate are taken from the first calculation, so those aren't checked.", "formation_energy_from_the_elements_in_mid_gap": {"VASP_eV": -1.06, "dft_eV": -1.02, "difference_as_percent": 4.3}, "search_by_charge": {"−1": "It found no state more than 0.05 eV lower."}}}, "HSE06": {"method": {"name": "HSE06 supercell at one k-point, with the atoms relaxed from where r²SCAN+rVV10 left them after a search in PBEsol, and also from where the other hybrid did, and corrected for its size, with r²SCAN+rVV10's changes of energy in a larger supercell of 114 atoms at four k-points", "program": "Our DFT code, after the semilocal runs in VASP 6.6.1, with our own scripts for the search, the relaxations and the size correction", "known_error": "As it's run here, against 9 measured levels of interstitials (all in Si or Ge), this method was 0.13 eV off on average, or 12% of the gap (28% at worst), where guessing mid-gap is 26% off. Any that it didn't find in the gap (2) count as at its edge. That missed our pass mark, since it lacked over a fifth of the levels. It gave no value for 1 more. The tests of the method as it's run here weren't blind: the calculation, and our rules for which values count, were refined after results on those cases had been seen, though nothing was fitted to them."}, "values": {"host_band_gap_eV": 1.59, "stable_charges": [0, -1], "transition_levels": [{"charges": "0/-1", "rests_on": "a hydrogen-like model with r²SCAN's band mass", "above_valence_band_eV": 0.09, "below_conduction_band_eV": 1.5, "kind": "shallow acceptor"}]}, "second_code": {"method": "For a random sample, VASP repeated this study in HSE06 with its own PAW files, from the same structures of r²SCAN's, which it relaxed. It shares the host's gap, the step from the supercell's k-point to the valence-band top, the permittivity and r²SCAN's changes in a larger supercell. It tried only the spins that r²SCAN had, and made no search for a lower state.", "differences": "The charges that come out stable in the supercell, before any doubt of them, are −1 in our DFT code, but +1, −1 in VASP.", "formation_energy_from_the_elements_in_mid_gap": {"dft_eV": -0.65, "VASP_eV": -0.72, "difference_as_percent": -9.8}}}, "DD-RSH-CAM": {"method": {"name": "DD-RSH-CAM supercell at one k-point, with the atoms relaxed from where r²SCAN+rVV10 left them after a search in PBEsol, and corrected for its size, with r²SCAN+rVV10's changes of energy in a larger supercell of 114 atoms at four k-points", "program": "Our DFT code, after the semilocal runs in VASP 6.6.1, with our own scripts for the search, the relaxations and the size correction", "known_error": "As it's run here, against 9 measured levels of interstitials (all in Si or Ge), this method was 0.23 eV off on average, or 20% of the gap (54% at worst), and mostly too high, where guessing mid-gap is 26% off. Any that it didn't find in the gap (2) count as at its edge. That missed our pass mark, since it lacked over a fifth of the levels. It gave no value for 1 more. The tests of the method as it's run here weren't blind: the calculation, and our rules for which values count, were refined after results on those cases had been seen, though nothing was fitted to them."}, "values": {"host_band_gap_eV": 1.62, "stable_charges": [1, -1], "further_charges_may_be_stable": true, "transition_levels": [{"charges": "+1/-1", "above_valence_band_eV": 0.15, "below_conduction_band_eV": 1.47}]}, "second_code": {"method": "For a random sample, VASP repeated this study in DD-RSH-CAM with its own PAW files, from the same structures of r²SCAN's, which it relaxed. It shares the host's gap, the step from the supercell's k-point to the valence-band top, the permittivity and r²SCAN's changes in a larger supercell. It tried only the spins that r²SCAN had, and made no search for a lower state.", "levels_above_valence_band": {"(+1/−1)": {"dft_eV": 0.15, "VASP_eV": 0.21, "difference_as_percent_of_the_gap": 3.6}}}}}, "agreement": "The functionals r²SCAN+rVV10, HSE06 and DD-RSH-CAM agree that this defect can turn negative (an acceptor level), but not on whether it can also turn positive (a donor level): in r²SCAN+rVV10 and HSE06 it is stable at a charge of 0 and −1; in DD-RSH-CAM at +1 and −1. A level counts here however deep it is, and needn't dope the crystal. Further charges may be stable in DD-RSH-CAM. The one level that can be compared is (0/−1): r²SCAN+rVV10 and HSE06 make it shallow by the same hydrogen-like model, and differ by under 1% of the gap. These results aren't independent: the hybrids start from r²SCAN+rVV10's structures and spins, or from each other's, and try no other charge, and r²SCAN+rVV10 takes HSE06's band edges.", "formation_energy_from_the_elements_in_mid_gap": {"about": "The guest comes from its element at 0 K, and any atom that it replaces returns to its own, so no compound limits their chemical potentials. The Fermi level is in the middle of HSE06's gap, and each method has its own lowest charge there. The elements have r²SCAN's structures and magnetic orders in each method, but for weak moments and moves worth under 0.05 eV, and any change that r²SCAN found in a larger supercell is added in each. Unless it's noted otherwise, the r²SCAN and rev-vdW-DF2 values are VASP's, shifted by our DFT code's difference from it on single points in r²SCAN. The HSE06 value comes from the same code and supercells as its levels, with no dispersion forces. The rev-vdW-DF2 value comes from single points in VASP on r²SCAN's structures and spins, at each charge within 0.5 eV of the lowest in r²SCAN. HSE06's and rev-vdW-DF2's formation energies haven't been checked against measurements.", "r²SCAN+rVV10": {"program": "VASP, shifted towards our DFT code", "charge": -1, "energy_eV": -1.02}, "HSE06": {"program": "our DFT code", "charge": -1, "energy_eV": -0.65, "by_charge_with_fermi_level_at_valence_band_top_eV": {"−1": 0.14}}, "rev-vdW-DF2": {"program": "VASP, shifted towards our DFT code", "charge": -1, "energy_eV": -1.09}, "agreement": {"on_the_sign": "they agree", "spread_eV": 0.44, "spread_as_percent_of_the_mean_size": 48}}, "explaining_quantities": {"about": "These are for the first supercell, and the charges that came out stable, except those whose energy is only an estimate. Each functional relaxes from the last one's structure, and stops once it's predicted to gain under 8 meV more (16 in r²SCAN, after its first step), so distances may be a few hundredths of an Å off its own minimum, or still the last one's. One k-point can split bonds that should be equal, by as much as 6% for a soft centre in a narrow gap, and so a splitting of that size doesn't show a real distortion. A guest's move off its site may be false too. Orbitals are Kohn–Sham ones at the supercell's one k-point, which misses the band edges, and count from that functional's own valence-band top with no correction for the cell's charge, so they aren't transition levels. The nearest atoms needn't all be bonded.", "host_band_edges_on_r²SCAN+rVV10's_structure_with_the_mean_potentials_aligned": {"r²SCAN+rVV10": {"valence_band_top_eV": 0.0, "conduction_band_bottom_eV": 1.15}, "HSE06": {"valence_band_top_eV": -0.25, "conduction_band_bottom_eV": 1.33}}, "host_static_permittivity_in_r²SCAN_principal_values": [5.4, 13.3, 13.3], "r²SCAN+rVV10": {"moments_and_shares": "within VASP's atomic spheres", "by_charge": {"-1": {"no_atom_moved_in_this_functional": true, "nearest_atoms_Å": {"S": [2.45, 2.46, 2.48, 2.49, 2.49, 2.5]}, "largest_move_of_a_host_atom_Å": 0.1, "the_cell's_moment_μB": 0, "highest_filled_orbital": {"eV": -0.3, "percent_on_the_guest": 2}, "lowest_empty_orbital": {"eV": 1.54, "percent_on_the_guest": 0}}}}, "HSE06": {"moments_and_shares": "Hirshfeld's and Voronoi's, in our DFT code", "by_charge": {"-1": {"no_atom_moved_in_this_functional": true, "nearest_atoms_Å": {"S": [2.46, 2.47, 2.49, 2.49, 2.5, 2.5]}, "largest_move_of_a_host_atom_Å": 0.1, "the_cell's_moment_μB": 0, "highest_filled_orbital": {"eV": -0.36, "percent_on_the_guest": 1}, "lowest_empty_orbital": {"eV": 1.99, "percent_on_the_guest": 0}}}}, "DD-RSH-CAM": {"moments_and_shares": "Hirshfeld's and Voronoi's, in our DFT code", "by_charge": {"+1": {"nearest_atoms_Å": {"S": [1.56, 2.72, 2.75, 2.77]}, "largest_move_of_a_host_atom_Å": 0.36, "the_cell's_moment_μB": 0, "highest_filled_orbital": {"eV": -0.34, "percent_on_the_guest": 0}, "lowest_empty_orbital": {"eV": 1.3, "percent_on_the_guest": 8}}, "-1": {"nearest_atoms_Å": {"S": [2.46, 2.47, 2.49, 2.49, 2.49, 2.49]}, "largest_move_of_a_host_atom_Å": 0.09, "the_cell's_moment_μB": 0, "highest_filled_orbital": {"eV": -0.34, "percent_on_the_guest": 1}, "lowest_empty_orbital": {"eV": 2.02, "percent_on_the_guest": 0}}}}}, "structure": {"host": {"relaxed_in": "r²SCAN+rVV10", "relaxed_by": "our DFT code", "cell": {"a": 3.17, "c": 12.494}, "sites": [["W", "2c", "1/3", "2/3", 0.25], ["S", "4f", "1/3", "2/3", 0.6249]], "starting_structure": "a measured one from the Crystallography Open Database"}, "defect_in_r²SCAN+rVV10": {"supercell_vectors_Å": [[9.511, 0.0, 0.0], [4.756, 8.237, 0.0], [0.0, 0.0, 12.494]], "the_16_nearest_atoms_from_the_guest_by_charge_Å": {"-1": [["S", 0.01, -1.83, 1.63], ["S", -1.59, 0.95, 1.63], ["S", -1.6, -0.92, -1.66], ["S", 1.62, 0.95, 1.63], ["S", 1.62, -0.91, -1.66], ["S", 0.01, 1.86, -1.66], ["W", -1.57, -0.9, 3.17], ["W", 1.59, -0.9, 3.17], ["W", 0.01, 1.84, 3.17], ["W", 0.01, -1.81, -3.2], ["W", -1.57, 0.93, -3.2], ["W", 1.6, 0.93, -3.2], ["S", -3.15, -1.81, 1.61], ["S", 3.18, -1.8, 1.61], ["S", 0.01, -3.65, -1.64], ["S", -3.16, 1.84, -1.64]]}}}, "notes": {"on all the methods": ["Charges from +1 to −1 were calculated, in a supercell of 54 atoms whose images lie 9.5 Å apart. There, at one mean-value k-point, away from Γ, VASP relaxed 37 defect structures with PBEsol, and then, with r²SCAN+rVV10, the best at each charge that the defect held. A relaxation stops, often at its first step in the second functional, once it is predicted to gain under 4 meV more in the first or 8 meV in the second (16 after its first step), and that gain is counted. One that runs out of steps may have up to 50 meV left. The size correction (after Kumagai and Oba) uses a static permittivity of 5.4 to 13.3 by axis. That correction takes the crystal as uniform, and served for the search's comparisons of sites, structures and spins in PBEsol and r²SCAN+rVV10, and for relaxation energies. For the formation energies and levels it was then replaced, in each functional and supercell, by a like correction for a Gaussian charge in a stack of dielectric slabs, one for each layer, with 0.8 Å of vacuum between them and the same overall permittivities. That includes a dipole across the nearest gap between layers, whose size was matched to the far atoms' potentials. None of the tests against measurements used the slabs. Of the structures in PBEsol, 24 began from random places, at charges of +1 and −1, and one of these came to no usable end. Where PBEsol left other forms near the best there, the lowest few were relaxed in r²SCAN+rVV10 too. Last, two in PBEsol began from the best structure of a nearby charge. That stage found no clearly lower state that is counted. Since the first supercell's size can decide between close structures, one more of them, at a charge of −1, was relaxed in r²SCAN+rVV10 in a larger one too. No clearly lower state came of that.", "Each layer's mean position in its plane was held, since in a supercell one defect can make whole layers slide, as it couldn't in a large crystal.", "Only its likeliest places and some random ones were calculated, so a lower one may have been missed.", "A guest that takes a host atom's site, and leaves that atom between the others, can count as this defect too, but the search often misses such forms. The values aren't compared with those of the two as separate defects, which may cost less.", "Only the nearest neighbours are listed, so longer bonds may be left out.", "Every value leaves out spin–orbit coupling, which in r²SCAN+rVV10 narrows the host's gap by 0.05 eV (4%).", "The host was relaxed with its symmetry kept. On a coarser k-mesh that both codes took, VASP's gap with the supercell's PAW files differs from our DFT code's in HSE06 by +0.033 eV (+2.1%), and in DD-RSH-CAM by +0.042 eV (+2.6%). The conduction-band bottom is set by our DFT code's gap, so depths below it from VASP's cells would change by as much against VASP's own.", "DD-RSH-CAM's share of exact exchange comes from the electronic permittivity in r²SCAN, and wasn't made self-consistent. Fitted to the screening in the random-phase approximation on r²SCAN's bands, its inverse range is 1.40 Å⁻¹.", "The search can still miss a lower structure. In 91 settled defects of a random sample, twelve further random starting structures at each charge that they held lowered the least energy at some Fermi level by over 0.1 eV in 11, in r²SCAN's first supercell. The median of those falls was 0.4 eV (17% of the gap), and the largest 1.9 eV. Counting unstable charges too, 27 of 424 states fell by over 0.1 eV. This record's values include no such further random structures.", "To scale any error here, 0.1 eV is 6.3% of this crystal's gap in HSE06. The tests and other runs of ours that the methods' notes cite mostly used earlier builds of the programs."], "on r²SCAN+rVV10": ["Aligned by the mean electrostatic potential, HSE06's valence-band top lies 0.25 eV below r²SCAN+rVV10's, and its conduction-band bottom 0.19 eV above r²SCAN+rVV10's, whose gap is 1.15 eV with the supercell's settings. Unless it is said below, a deep level stays put while those edges move, so its depth changes by that edge's shift.", "With r²SCAN+rVV10, VASP also relaxed the states that are stable or nearly so in a larger supercell, of 114 atoms whose images lie 13.8 Å apart, and corrected them likewise. That changed their energies by +0.01 eV at +1 and +0.02 eV at −1. In that cell they and the perfect crystal were last relaxed with four k-points in place of one, which by itself changed their energies by up to 0.01 eV. The results include those changes, while the structures are the first cell's. Any other charge takes the change of the nearest one that was repeated. Counting from the valence-band top, the first cell alone gave (0/−1) shallow, about 0.094 eV from the valence-band top by a hydrogen-like model.", "The level (0/−1) is shallow: no deeper state of its hole was found by a search that began in PBEsol, and a hydrogen-like model with a calculated band mass of 0.67 free-electron masses binds it by roughly 0.094 eV. No positive state was found to be stable in the gap (though the crossing (+1/−1) lies only 0.01 eV inside the valence band).", "At a charge of −1, it has 6 S at 2.45 to 2.50 Å.", "At a charge of +1 it or the atoms near it can rearrange, but the best such structure that was found misses being stable by 0.12 eV where it comes nearest: it has 1 S at 1.60 Å.", "From its element at 0 K, whatever else that would form, it costs 2.94 eV less.", "F₂ is taken as no richer than at 1000 K and 1 bar, and all else is at 0 K.", "The chemical potentials rest on energies at 0 K in r²SCAN+rVV10, by our DFT code, of the elements, the host and any competing phases, each relaxed within its symmetry and searched for lower magnetic states in small cells. Those phases were picked from lists of known and predicted crystals by earlier calculations and learned potentials' estimates, so one may have been missed. Unmeasured cells that seem to be only the host with a little of the guest weren't counted.", "The potentials depend on a compound that is made of molecules, and is counted as a solid at 0 K. If it's a gas in a real growth, the defect's cost could differ by an eV or more."], "on HSE06": ["Our DFT code then relaxed the perfect cell and five of the defect's structures in HSE06, on the same lattice but without dispersion forces. The perfect cell's atoms moved by up to 0.01 Å, which gained 0.04 eV, and the defect's structures were given the same moves beforehand. The valence-band top and the gap of 1.59 eV are HSE06's by our DFT code for the crystal's own cell, whose atoms were relaxed likewise, but on a k-mesh and with its symmetry kept. That widened the gap by 0.01 eV.", "At each structure's end our DFT code searched for a lower electronic state, with the net spin free. The atoms were held in that search, so it can miss a state that is lower only once they have moved. For the states that count it found none more than 0.03 eV lower.", "At a charge of 0 the defect was also relaxed from the structure and spin that it has in DD-RSH-CAM, which gave the state that counts, whose gain on relaxing is from there.", "With r²SCAN+rVV10, VASP also relaxed the states that are stable or nearly so in a larger supercell, of 114 atoms whose images lie 13.8 Å apart, and corrected them likewise. That changed their energies by +0.01 eV at +1 and +0.02 eV at −1. In that cell they and the perfect crystal were last relaxed with four k-points in place of one, which by itself changed their energies by up to 0.01 eV. HSE06 wasn't run in that cell, and its energies at those charges are given the same changes. Any other charge takes the change of the nearest one that was repeated.", "As the Fermi level rises through the gap, the defect's charge goes from 0 to −1. (0/−1) is shallow: no deeper state of its hole was found, and a hydrogen-like model with a calculated band mass of 0.67 free-electron masses binds it by roughly 0.094 eV. No positive state was found to be stable in the gap (though +1 misses by only 0.01 eV).", "Counting from the valence-band top, the study from r²SCAN+rVV10's energies, in HSE06's gap of 1.58 eV on r²SCAN's structure, has (0/−1) shallow, about 0.094 eV from the valence-band top by a hydrogen-like model.", "At a charge of −1, it has 6 S at 2.46 to 2.50 Å.", "At a charge of +1 it can rearrange, but the best such structure that was found misses being stable by 0.01 eV where it comes nearest: it has 1 S at 1.56 Å.", "The defect's own relaxation in HSE06 gained 0.06 eV at +1, 0.01 eV at 0 and 0.00 eV at −1.", "These further numbers aren't settled. Another state at a charge of 0 isn't counted, since some of the charge is in a band. If it is counted, then by HSE06's own states, at +1, 0 and −1, (0/−1) lies 0.08 eV inside the valence band. The energy of so spread a hole depends on the cell. At its one k-point, the perfect crystal's highest filled level lies 0.40 eV below the valence-band top, and the hole gains up to 0.13 eV by exchange with itself.", "A shallow level's depth isn't the hybrid's own, since the model takes the mass and permittivity that the study in r²SCAN used."], "on DD-RSH-CAM": ["Our DFT code then relaxed the perfect cell and four of the defect's structures in DD-RSH-CAM, on the same lattice but without dispersion forces. The perfect cell's atoms moved by up to 0.01 Å, which gained 0.03 eV, and the defect's structures were given the same moves beforehand. The valence-band top and the gap of 1.62 eV are DD-RSH-CAM's by our DFT code for the crystal's own cell, whose atoms were relaxed likewise, but on a k-mesh and with its symmetry kept. That widened the gap by 0.01 eV. DD-RSH-CAM's share of exact exchange falls from 100% at short range to 9% at long range, which is the inverse of the crystal's electronic permittivity, and is half way between at 0.3 Å. Where a band edge is made of d levels whose shell isn't full, DD-RSH-CAM's gap can be far too wide: by 1 to 3 eV in the monoxides from MnO to NiO (Liu et al., 2020, J. Phys.: Condens. Matter 32, 015502). In our tests it is 0.7 eV too wide in TiO₂, whose shell is empty, and in LiCoO₂, whose cobalt has no moment, it is 6.5 eV where HSE06 gives 4.2.", "At each structure's end our DFT code searched for a lower electronic state, with the net spin free. The atoms were held in that search, so it can miss a state that is lower only once they have moved. For the states that count it found none more than 0.03 eV lower.", "With r²SCAN+rVV10, VASP also relaxed the states that are stable or nearly so in a larger supercell, of 114 atoms whose images lie 13.8 Å apart, and corrected them likewise. That changed their energies by +0.01 eV at +1 and +0.02 eV at −1. In that cell they and the perfect crystal were last relaxed with four k-points in place of one, which by itself changed their energies by up to 0.01 eV. DD-RSH-CAM wasn't run in that cell, and its energies at those charges are given the same changes. Any other charge takes the change of the nearest one that was repeated.", "As the Fermi level rises through the gap, the defect's charge goes from +1 to −1. (+1/−1) lies 0.15 eV above the valence-band top and 1.47 eV below the conduction-band bottom. It takes more than one electron at once, but there the charge 0 lies 0.05 eV higher by a hydrogen-like estimate, so near that a negative U isn't shown.", "Counting from the valence-band top, the study from r²SCAN+rVV10's energies, in HSE06's gap of 1.6 eV, has (0/−1) shallow, about 0.094 eV from the valence-band top by a hydrogen-like model.", "At a charge of −1, it has 6 S at 2.46 to 2.49 Å. At a charge of +1, it has 1 S at 1.56 Å.", "The defect's own relaxation in DD-RSH-CAM gained 0.09 eV at +1, 0.26 eV at 0 and 0.01 eV at −1.", "A charge of 0 came out stable in r²SCAN, and here its energy is only an estimate, so the level that skips it may be false."]}, "run_times": ["HSE06 single point, with a search for lower states, in our DFT code (54 atoms): 21 s on one H200.", "HSE06 relaxation, with a search for lower states, in our DFT code, 6 runs (54 to 55 atoms): 16 to 26 s each on one H200.", "HSE06 band edges of the host in our DFT code, 2 runs (6 atoms): 13 to 16 s each on 16 vCPUs (AMD EPYC, Intel Xeon).", "HSE06 relaxation of the host's own cell in our DFT code (6 atoms): 15 s on 8 vCPUs (AMD EPYC).", "DD-RSH-CAM single point, with a search for lower states, in our DFT code (54 atoms): 32 s on one H200.", "DD-RSH-CAM relaxation, with a search for lower states, in our DFT code, 5 runs (54 to 55 atoms): 26 to 51 s each on one H200.", "DD-RSH-CAM band edges of the host in our DFT code, 2 runs (6 atoms): 9 to 16 s each on 16 vCPUs (AMD EPYC, Intel Xeon).", "DD-RSH-CAM relaxation of the host's own cell in our DFT code (6 atoms): 13 s on 8 vCPUs (AMD EPYC).", "HSE06 single point of a reference in our DFT code (2 atoms): 5 s on 8 vCPUs (AMD EPYC).", "r²SCAN+rVV10 single point, with a search for lower states, in our DFT code, 2 runs (54 to 55 atoms): 47 to 74 s each on 8 vCPUs (AMD EPYC, Intel Xeon).", "r²SCAN+rVV10 single point of a reference in our DFT code (2 atoms): 4 s on 8 vCPUs (AMD EPYC)."]}